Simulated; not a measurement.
{"formula": "TmZnGa", "space_group": "P6_3/mmc", "property": "electric field gradients and quadrupole couplings", "method": {"name": "r²SCAN", "program": "our DFT code", "known_error": "In our tests on 74 crystals, 83 quadrupole couplings of various elements lay typically 10% from the measured ones, and within 25% four times in five, though small ones can be far off."}, "notes": ["The gradients are for atoms at rest. Vzz is the tensor's principal value of largest size. A coupling is the size of eQVzz/h, for the isotope's tabulated quadrupole moment Q (Stone, IAEA, INDC(NDS)-0833, 2021).", "In our tests on five metals of lanthanides with 4f in the core, each relaxed in both codes, our DFT code's and VASP's gradients at atoms other than the lanthanide and Pt differed by up to a quarter, and small ones and their asymmetries by more.", "Any hyperfine field from the 4f moments of Tm is left out.", "The remaining notes are on the crystal's structure and ground state.", "A real form can lie above another if it is made at high pressure or temperature. DFT can also misrank two forms, as r²SCAN puts rutile above anatase, and hcp Co above bcc.", "Tm is calculated as trivalent, with its 4f electrons held in the core, so their moment and levels are left out. Its PAW file is pslibrary's, regenerated with an added f projector that was set by agreement with VASP."], "caution": "Some of these results are doubtful; see the notes after them.", "structure": {"cell": {"a": 4.314, "c": 7.13}, "sites": [["Tm", "2a", 0, 0, 0], ["Zn", "2c", "1/3", "2/3", 0.25], ["Ga", "2d", "1/3", "2/3", 0.75]], "relaxed_in": "r²SCAN", "starting_structure": "a calculated one from the Materials Project"}, "values": {"sites": {"Tm": {"Vzz_1e21_V_per_m2": null}, "Zn": {"Vzz_1e21_V_per_m2": 6.91, "asymmetry": 0.0, "isotope": "67Zn", "quadrupole_coupling_size_MHz": 20.4, "highest_NQR_line_MHz": 6.12}, "Ga": {"Vzz_1e21_V_per_m2": 4.52, "asymmetry": 0.0, "Vzz_axis": "along c", "isotope": "69Ga", "quadrupole_coupling_size_MHz": 18.7, "highest_NQR_line_MHz": 9.34}}}, "ground_state": {"method": "r²SCAN", "program": "our DFT code", "energy_above_hull_meV_per_atom": 34, "magnetic_order_without_4f_moments": "none"}, "notes_on_the_results": {"notes": ["In 10²¹ V/m², Vzz comes out as −5.73 (asymmetry 0.00) at Tm. That isn't given as a value, since the 4f electrons are frozen as a round shell, which leaves out their own gradient.", "By Löwdin's projections, Ga's p orbital along the axis of Vzz holds 1.00 electrons, and the two across it 1.04 each on average. These counts move charge from anions to cations, so they compare only between sites with like neighbours, and to about 0.03 electron. In our tests an imbalance of under 0.2 electron followed the gradient poorly.", "At Zn, a coarser mesh of k-points may change the gradient by up to a quarter, or by 0.04 × 10²¹ V/m² where it is small.", "The remaining notes are on the crystal's structure and ground state.", "The crystal lies 34 meV per atom above another structure of this formula, one built by analogy with a form of ErZnGa, in space group P6_3mc."]}, "run_times": {"this_property": ["Our DFT code, r²SCAN single point with electric field gradients (6 atoms, 4,332 k-points): 11 s on 16 vCPUs (AMD EPYC).", "Our DFT code, r²SCAN single point with electric field gradients (6 atoms, 2,025 k-points): 13 s on 4 vCPUs (AMD EPYC).", "Our DFT code, r²SCAN single point (6 atoms, 1,008 k-points): 13 s on 4 vCPUs (AMD EPYC).", "Together these used 4.7 vCPU-minutes."]}}